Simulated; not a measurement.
{"material": "amorphous Hf₆₉Sr₂₀Zr₁₁ oxynitride with 17% N", "family": "amorphous high-κ oxides", "design": {"base": "Hf", "second": "Zr", "second_percent": 11, "third": "Sr", "third_percent": 20, "fourth": null, "fourth_percent": 0, "nitrogen": 17}, "nominal_atomic_percent": {"Hf": 25.95, "N": 10.61, "O": 51.79, "Sr": 7.52, "Zr": 4.14}, "method": "One cell of this glass, which learned potentials quenched from the melt and DFT then relaxed. One cell's values scatter about the glass's. Springs kept the hot anions from pairing. So fast a quench leaves more disorder than a real glass has, and the composition may really crystallise or unmix. VASP then calculated the cells in r²SCAN+rVV10 at one k-point, without spin. A cell counts as relaxed if no force is over 0.15 eV/Å. A learned potential proposes how the ions follow a strain or a field, and directions in which it slides are pinned. That can leave one cell's modulus a fifth too high. The moduli are Voigt's averages, an upper bound. Neighbours are counted within 1.32 times the cation's usual distance to its three nearest anions, and their means are over the cations. The mean bond length averages each kind of bond's median. The formation energy is from the elements' crystals and molecules, whose runs had their own cutoff and k-meshes, with no correction. The electrons' responses are plain r²SCAN's. The spectrum is of independent electrons on a finer mesh, with the empty bands raised by HSE06's shift. Tauc's line is fitted where α is 30,000 to 200,000 per cm, and no gap is given where it ends well below the cells' lowest transitions. The index is at 633 nm, from ε∞ in a finite field, with that spectrum's dispersion.", "check_against_measurements": {"summary": "Against measurements on dense films and bulk glasses of oxides and oxynitrides, this method's mean error, and its root-mean-square error in a change, were: density 1% low and 5% (45 cases); Young's modulus 18% low and 21% (29 cases); index 1% high and 3% (34 cases); dielectric constant κ 3% low and 37% (76 cases); Tauc gap 13% low and 23% (31 cases, and 1 with no value). Over amorphous materials of all sorts, they were 1% high and 2% for 50 bond lengths, and 1% high and 13% for 53 coordination numbers. No formation energy or thermal conductivity was compared.", "properties": {"density": {"bar": "met", "least_change_taken_as_resolved": "12%"}, "Young's modulus": {"bar": "missed, with an error in a change of 21% (23% among films), against a bar of 11% and 64% for predicting no change", "least_change_taken_as_resolved": "26%"}, "refractive index": {"bar": "missed, with an error in a change of 4.1% among films, against a bar of 3.5% and 19% for predicting no change", "least_change_taken_as_resolved": "7%"}, "dielectric constant κ": {"bar": "missed, with an error in a change of 37% (45% among films), against a bar of 15% and 90% for predicting no change", "least_change_taken_as_resolved": "57%"}, "Tauc gap": {"bar": "missed, with an error in a change of 23%, against a bar of 9% and 39% for predicting no change", "least_change_taken_as_resolved": "26%"}, "mean bond length": {"bar": "missed, with an error in a change of 2.7% among films, against a bar of 2% and 22% for predicting no change", "least_change_taken_as_resolved": "4%"}, "mean coordination number": {"bar": "missed, with an error in a change of 13% (15% among films), against a bar of 10% and 69% for predicting no change", "least_change_taken_as_resolved": "17%"}}}, "atoms_in_the_cell": {"Hf": 25, "N": 10, "O": 50, "Sr": 7, "Zr": 4}, "density_g_per_cm3": 7.988, "youngs_modulus_gpa": 141.204, "mean_coordination": 6.167, "mean_bond_length_angstrom": 2.207, "formation_energy_ev_per_atom": -3.303, "static_dielectric_constant": 17.705, "refractive_index": 2.137, "tauc_gap_ev": 3.793, "bulk_modulus_gpa": 119.205, "shear_modulus_gpa": 54.202, "electronic_dielectric_constant": 4.374, "hse06_gap_between_levels_at_gamma_ev": 3.847, "failures": [], "structure_from_the_learned_potential": {"cubic_cell_side_angstrom": 11.026, "positions_angstrom": {"Hf": [[9.294, 0.771, 0.47], [0.049, 4.553, 0.414], [6.068, 2.781, 2.648], [10.082, 4.601, 5.186], [8.892, 6.437, 8.445], [9.757, 9.698, 3.058], [1.086, 10.784, 5.41], [8.877, 2.936, 8.039], [6.226, 10.895, 5.077], [0.644, 4.667, 8.151], [8.998, 1.459, 4.506], [3.22, 0.329, 2.565], [3.087, 5.537, 10.112], [4.03, 8.558, 4.681], [4.659, 5.541, 5.329], [0.293, 2.176, 2.374], [0.309, 0.788, 8.232], [6.095, 2.679, 5.923], [3.671, 0.258, 7.551], [3.727, 8.34, 10.944], [7.532, 8.571, 10.297], [5.521, 8.037, 7.706], [8.093, 3.559, 0.298], [10.624, 7.913, 10.922], [1.377, 10.471, 0.042]], "N": [[3.31, 10.098, 0.916], [9.769, 0.751, 2.587], [6.895, 1.656, 4.181], [4.484, 1.72, 2.031], [4.76, 1.135, 5.993], [3.242, 6.634, 0.896], [10.149, 2.718, 0.68], [8.462, 5.522, 4.232], [10.677, 9.577, 1.082], [8.437, 8.086, 3.298]], "O": [[10.761, 0.361, 10.154], [0.088, 5.932, 3.837], [1.59, 8.532, 10.228], [5.006, 0.905, 9.018], [7.011, 6.993, 9.043], [7.168, 0.355, 6.754], [3.852, 7.266, 6.252], [6.802, 9.493, 8.541], [7.769, 10.551, 10.743], [1.549, 4.136, 10.131], [6.211, 6.274, 6.584], [1.742, 1.048, 3.862], [2.911, 9.88, 5.79], [8.622, 3.018, 5.947], [1.209, 4.072, 1.967], [9.704, 4.919, 7.305], [2.142, 0.366, 9.313], [5.486, 7.013, 4.051], [9.234, 0.886, 8.078], [4.074, 9.409, 8.154], [5.777, 8.47, 0.34], [8.691, 7.532, 0.569], [10.939, 2.807, 8.445], [0.882, 4.375, 6.19], [9.43, 8.306, 9.225], [4.292, 7.087, 9.287], [2.227, 5.813, 8.269], [0.138, 9.407, 4.35], [8.719, 7.365, 6.65], [5.963, 8.946, 5.84], [10.399, 3.031, 3.979], [1.659, 1.115, 1.252], [4.382, 4.178, 10.212], [2.624, 7.893, 3.496], [1.932, 1.201, 6.881], [8.332, 10.483, 4.508], [8.251, 4.524, 9.413], [6.496, 4.254, 1.287], [9.156, 5.044, 1.155], [10.655, 5.954, 9.586], [4.575, 3.978, 6.594], [0.465, 9.998, 7.289], [6.83, 2.684, 7.85], [8.147, 1.994, 9.957], [4.771, 10.2, 3.593], [5.663, 4.019, 4.265], [3.078, 5.166, 4.078], [10.452, 0.839, 5.749], [0.289, 6.534, 1.256], [7.481, 1.847, 1.377]], "Sr": [[2.601, 2.947, 5.292], [9.089, 9.757, 6.84], [3.437, 2.087, 10.675], [5.86, 6.442, 1.769], [6.066, 10.689, 1.465], [5.885, 4.78, 8.586], [2.04, 8.139, 7.69]], "Zr": [[1.958, 6.166, 2.765], [7.52, 7.138, 4.974], [6.98, 0.616, 8.747], [9.462, 6.419, 2.651]]}}, "structure_relaxed_by_dft": {"cubic_cell_side_angstrom": 10.987, "positions_angstrom": {"Hf": [[9.26, 0.789, 0.468], [0.087, 4.531, 0.398], [6.04, 2.806, 2.65], [10.066, 4.596, 5.173], [8.88, 6.404, 8.421], [9.713, 9.668, 3.036], [1.074, 10.746, 5.402], [8.851, 2.932, 8.011], [6.197, 10.851, 5.029], [0.672, 4.631, 8.122], [8.963, 1.473, 4.494], [3.195, 0.305, 2.541], [3.112, 5.51, 10.095], [4.02, 8.518, 4.687], [4.62, 5.51, 5.338], [0.307, 2.174, 2.375], [0.29, 0.785, 8.198], [6.043, 2.635, 5.931], [3.621, 0.188, 7.561], [3.731, 8.388, 10.735], [7.531, 8.553, 10.243], [5.497, 7.971, 7.703], [8.063, 3.559, 0.303], [10.612, 7.877, 10.865], [1.365, 10.436, 0.03]], "N": [[3.335, 10.074, 0.855], [9.73, 0.765, 2.575], [6.87, 1.673, 4.173], [4.455, 1.718, 2.05], [4.701, 1.095, 5.967], [3.228, 6.679, 0.849], [10.128, 2.712, 0.662], [8.411, 5.475, 4.173], [10.647, 9.547, 1.075], [8.395, 8.053, 3.289]], "O": [[10.724, 0.366, 10.114], [0.079, 5.936, 3.838], [1.562, 8.522, 10.155], [4.979, 0.872, 8.987], [7.008, 6.974, 8.997], [7.124, 0.407, 6.699], [3.847, 7.245, 6.276], [6.787, 9.466, 8.484], [7.743, 10.527, 10.701], [1.582, 4.076, 10.069], [6.193, 6.237, 6.572], [1.733, 1.027, 3.852], [2.899, 9.814, 5.869], [8.616, 3.03, 5.934], [1.231, 4.042, 1.957], [9.714, 4.906, 7.277], [2.136, 0.377, 9.255], [5.443, 7.001, 4.054], [9.174, 0.875, 8.056], [3.995, 9.288, 8.363], [5.757, 8.475, 0.271], [8.67, 7.51, 0.564], [10.897, 2.784, 8.411], [0.906, 4.346, 6.152], [9.421, 8.271, 9.176], [4.377, 6.927, 9.231], [2.226, 5.808, 8.258], [0.125, 9.372, 4.34], [8.726, 7.31, 6.604], [5.912, 8.941, 5.851], [10.385, 3.024, 3.978], [1.656, 1.085, 1.258], [4.422, 4.151, 10.264], [2.582, 7.927, 3.501], [1.928, 1.192, 6.852], [8.295, 10.461, 4.476], [8.235, 4.523, 9.366], [6.505, 4.297, 1.332], [9.157, 5.022, 1.117], [10.645, 5.921, 9.563], [4.531, 3.954, 6.614], [0.432, 9.948, 7.263], [6.803, 2.678, 7.838], [8.107, 2.001, 9.926], [4.74, 10.14, 3.58], [5.594, 4.002, 4.277], [3.056, 5.187, 4.062], [10.418, 0.84, 5.753], [0.297, 6.512, 1.253], [7.444, 1.861, 1.381]], "Sr": [[2.615, 2.917, 5.232], [9.032, 9.719, 6.793], [3.429, 2.08, 10.639], [5.756, 6.466, 1.74], [6.026, 10.671, 1.43], [5.863, 4.759, 8.579], [1.948, 8.081, 7.608]], "Zr": [[1.951, 6.2, 2.738], [7.494, 7.083, 4.947], [6.965, 0.616, 8.719], [9.415, 6.393, 2.616]]}}, "run_times": ["melt and quench on the learned potential PET-MAD-S 1.6 (with VASP's single points, to correct its pressure), 6 runs (96 to 103 atoms): 7,170 to 8,631 s each on 4 vCPUs (AMD EPYC).", "r²SCAN+rVV10 relaxation in VASP, 6 runs (96 to 103 atoms): 389 to 808 s each on 16 vCPUs (AMD EPYC, Intel Xeon).", "r²SCAN response to a field in VASP, 4 runs (96 to 103 atoms): 1,351 to 2,582 s each on 16 vCPUs (AMD EPYC, Intel Xeon).", "r²SCAN+rVV10 force constants in VASP, 4 runs (96 to 103 atoms): 780 to 917 s each on 16 vCPUs (AMD EPYC).", "r²SCAN+rVV10 elastic constants in VASP, 6 runs (96 to 103 atoms): 851 to 1,833 s each on 16 vCPUs (AMD EPYC, Intel Xeon).", "HSE06 levels in VASP, 4 runs (96 to 103 atoms): 229 to 332 s each on 16 vCPUs (AMD EPYC, Intel Xeon).", "r²SCAN optical spectrum in VASP, 4 runs (96 to 103 atoms): 639 to 1,279 s each on 16 vCPUs (AMD EPYC, Intel Xeon)."]}